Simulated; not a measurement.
{"formula": "In2VF6", "space_group": "P2_1/c", "property": "magnetic ordering temperature, exchange couplings and magnons", "method": {"name": "r²SCAN+U (U = 1 eV on V) fit to collinear orders' energies, with a classical Monte Carlo", "program": "The DFT code and UppASD 6.0.2", "known_error": "On oxides and fluorides with a U it was mostly too low, and came within a quarter of the measured ordering temperature for 7 of 9 in our first test but only 1 of 11 in a second, where it gave 0.1 to 2 times the measured one, and it was far too high for a ferromagnetic iodide."}, "notes": ["These values belong to the calculated collinear order, which may well not be the real one, and another order would have others.", "The couplings are from the energies of collinear orders, with the relaxed crystal held. 17 runs were made, in cells of up to 36 atoms. The k-meshes have 30 to 60 points.", "The Curie–Weiss temperature is much rougher than an ordering temperature, and can have the wrong sign where couplings compete.", "With the same couplings, quantum spins S would have mean-field and Curie–Weiss temperatures (S + 1)/S times as large as these classical ones.", "With a U the couplings and magnons may still be too strong. Classical spins order too low, which can hide that in the temperature.", "The remaining notes are on the crystal's structure and ground state.", "A non-collinear magnetic order, of which none was calculated, may be lower.", "In our tests on five chlorides and bromides, the gap in r²SCAN with a U was up to 1.5 eV too narrow. We have tested no fluoride, whose gap may be several eV too narrow.", "r²SCAN+U can choose the wrong magnetic order, or give one to a crystal that really has none."], "caution": "Some of these results are doubtful; see the notes after them.", "values": {"neel_temperature_K": null}, "structure": {"cell": {"a": 5.887, "b": 7.628, "c": 8.678, "beta": 127.94}, "sites": [["In", "4e", 0.2167, 0.0357, 0.7164], ["V", "2a", 0, 0, 0], ["F", "4e", 0.0546, 0.6392, 0.7038], ["F", "4e", 0.2526, 0.175, 0.1871], ["F", "4e", 0.3312, 0.5965, 0.5166]], "relaxed_in": "r²SCAN+U (U = 1 eV on V)", "starting_structure": "a calculated one from the Alexandria database"}, "ground_state": {"method": "r²SCAN+U", "program": "dft", "energy_above_hull_meV_per_atom": 95, "magnetic_order": "antiferromagnetic"}, "notes_on_the_results": {"notes": ["The fit is too poor for any of the figures below to be given as a value. Such a misfit comes from couplings of more than two spins, from orbitals that are filled differently in different orders, or from longer couplings than could be fitted.", "They are fitted to E = −Σ J e·e over pairs of unit vectors, so a positive J favours parallel spins. There are 6 couplings, out to 8.7 Å, which take in those of longer bonds. Of the couplings, 5 are too small to tell from none, and taken as none. The fit misses the energies by 8.8 meV per spin, where those energies span 41 meV per spin. The spins are V 1.3 μB, by the orders' net moments.", "The chief couplings in meV, each with the first atom's number of such neighbours and how their spins lie: V–V −13.3 (2 at 6.87 Å, opposed).", "All of one atom's couplings add up to: V +26.7 meV. In such a sum each counts as positive where it favours this order. In the model, parallel spins lie 27 meV per spin above this order, with the structure held.", "In the model this order is stable against every small turn, so no spiral, canting or other order lies lower.", "In a classical Monte Carlo (UppASD) it orders at 2.6 K, against 103 K in mean field. Its couplings of over a twentieth of the strongest join the spins only into chains. The Monte Carlo's figure then rests on what little holds the order together, and on the shape of the sample that was simulated, so it isn't given as a value. Whether and where the real crystal orders would also depend on quantum fluctuations and on the anisotropy, which is left out. The Curie–Weiss temperature is −103 K for these classical spins.", "Magnons, by UppASD's linear spin-wave theory without anisotropy: their band is 40 meV wide, and long waves travel at 42 km/s in the fastest direction. The long waves' speed in the slowest direction couldn't be settled."]}, "run_times": {"this_property": ["r²SCAN+U single point, 17 runs (spin-polarised): from 12 s (18 atoms, 60 k-points) to 2.7 min (36 atoms, 36 k-points) on 16 vCPUs (AMD EPYC), summing to 20 min.", "UppASD, classical Heisenberg Monte Carlo temperature scan with the model's ground state and spin waves (4 spins and 4 couplings per cell, supercells of some thousands of spins): 29 s on 16 vCPUs (AMD EPYC).", "Together these used 5.6 vCPU-hours."]}}